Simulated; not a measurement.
{"series": "added HF (2/9 for each (1×1) cell), on H-ended (111) faces of the class: group IV", "what_changes": "the material, and with it the slab's cell and thickness", "about": "These values are gathered from the members' own records, and the series may have further members that aren't given here. A pair of members is compared in the methods that have both. The methods disagree on it if two put it in opposite orders, each by more than any stated margin, and it's otherwise too close to tell if one is within that margin. Signs are counted likewise. A percentage is null where the mean size is within the margin. Agreement between methods doesn't show that they're right.", "quantities": [{"quantity": "the mean energy of HF(g) → HF(surface, split or whole), in eV", "methods_and_checks": ["r²SCAN+rVV10, on the lowest structures that a search on learned potentials and DFT's relaxations found. A mean or a change counts from the starting surface. RPBE, rev-vdW-DF2 and HSE06 are single points on the r²SCAN+rVV10 structures and lattice, and of those only rev-vdW-DF2 has dispersion. The cell keeps the untreated lattice, so a modified layer can be strained. Energies have no zero-point, thermal or spin–orbit terms, and none is a barrier. Against measurements, r²SCAN+rVV10 overbound atoms on metals by a mean 12% of their bonds (28% for halogens), where RPBE erred by 5%, and its shifts of levels were off by 38%. Both missed our marks. No binding energy was checked on a semiconductor."], "members": [{"member": "Ge(111), with one H on each top Ge atom, at 1.6 per nm²", "note": "Back bonds broken in the cell: 1. Added atoms that lie beneath a neighbour, other than H on N, O or a halogen: 0. Atoms other than H, N, O, S and halogens that lie over 1.2 Å from the starting places that they best match: 1 Ge (up to 1.3 Å). Still whole: 1 of the 2 HF. A whole HF that only dispersion holds didn't count, and might be lower.", "r²SCAN+rVV10": -0.13, "RPBE": 0.12, "rev-vdW-DF2": -0.1, "HSE06": 0.07}, {"member": "Si(111), with one H on each top Si atom, at 1.7 per nm²", "note": "Back bonds broken in the cell: 3. Added atoms that lie beneath a neighbour: 0. Atoms other than H, N, O, S and halogens that lie over 1.2 Å from the starting places that they best match: 1 Si (up to 7.0 Å; 1 lifted by over 1.5 Å, and at most 2.3). Still whole: 0 of the 2 HF. New bonds among the surface's own atoms: 1 Si–Si.", "r²SCAN+rVV10": -0.91, "RPBE": -0.54, "rev-vdW-DF2": -0.81, "HSE06": -0.72}], "agreement": {"margin": 0.03, "all methods": {"on_each_member's_sign": {"agree": 1, "disagree": 1}, "on_each_pair's_order": {"agree": 1, "disagree": 0}}, "RPBE against r²SCAN+rVV10": {"on_each_member's_sign": {"agree": 1, "disagree": 1}, "on_each_pair's_order": {"agree": 1, "disagree": 0}, "mean_difference": 0.31, "mean_absolute_difference_as_percent_of_the_mean_size": 59.6, "mean_absolute_difference_in_changes_between_members_as_percent_of_their_mean_size": 15.4}, "rev-vdW-DF2 against r²SCAN+rVV10": {"on_each_member's_sign": {"agree": 2, "disagree": 0}, "on_each_pair's_order": {"agree": 1, "disagree": 0}, "mean_difference": 0.065, "mean_absolute_difference_as_percent_of_the_mean_size": 12.5, "mean_absolute_difference_in_changes_between_members_as_percent_of_their_mean_size": 9.0}, "HSE06 against r²SCAN+rVV10": {"on_each_member's_sign": {"agree": 1, "disagree": 1}, "on_each_pair's_order": {"agree": 1, "disagree": 0}, "mean_difference": 0.195, "mean_absolute_difference_as_percent_of_the_mean_size": 37.5, "mean_absolute_difference_in_changes_between_members_as_percent_of_their_mean_size": 1.3}}}, {"quantity": "the rise of the vacuum level over the slab's inside, in eV", "methods_and_checks": ["r²SCAN+rVV10, on the lowest structures that a search on learned potentials and DFT's relaxations found. A mean or a change counts from the starting surface. RPBE, rev-vdW-DF2 and HSE06 are single points on the r²SCAN+rVV10 structures and lattice, and of those only rev-vdW-DF2 has dispersion. The cell keeps the untreated lattice, so a modified layer can be strained. Energies have no zero-point, thermal or spin–orbit terms, and none is a barrier. Against measurements, r²SCAN+rVV10 overbound atoms on metals by a mean 12% of their bonds (28% for halogens), where RPBE erred by 5%, and its shifts of levels were off by 38%. Both missed our marks. No binding energy was checked on a semiconductor. A rebuilt layer's shift of levels depends on the structure that its search ended in, which all the methods share. In 76 such layers a second search moved it by a mean 22% (0.24 eV) in r²SCAN+rVV10, and by up to 2 eV, with a change of sign. It moved 78 plain overlayers' shifts by a mean 4%, and seven of those by 0.05 to 0.5 eV."], "members": [{"member": "Ge(111), with one H on each top Ge atom, at 1.6 per nm²", "r²SCAN+rVV10": 0.58, "RPBE": 0.56, "rev-vdW-DF2": 0.56, "HSE06": 0.6}, {"member": "Si(111), with one H on each top Si atom, at 1.7 per nm²", "r²SCAN+rVV10": 0.26, "RPBE": 0.25, "rev-vdW-DF2": 0.25, "HSE06": 0.29}], "agreement": {"margin": 0.03, "all methods": {"on_each_member's_sign": {"agree": 2, "disagree": 0}, "on_each_pair's_order": {"agree": 1, "disagree": 0}}, "RPBE against r²SCAN+rVV10": {"on_each_member's_sign": {"agree": 2, "disagree": 0}, "on_each_pair's_order": {"agree": 1, "disagree": 0}, "mean_difference": -0.015, "mean_absolute_difference_as_percent_of_the_mean_size": 3.6, "mean_absolute_difference_in_changes_between_members_as_percent_of_their_mean_size": 3.1}, "rev-vdW-DF2 against r²SCAN+rVV10": {"on_each_member's_sign": {"agree": 2, "disagree": 0}, "on_each_pair's_order": {"agree": 1, "disagree": 0}, "mean_difference": -0.015, "mean_absolute_difference_as_percent_of_the_mean_size": 3.6, "mean_absolute_difference_in_changes_between_members_as_percent_of_their_mean_size": 3.1}, "HSE06 against r²SCAN+rVV10": {"on_each_member's_sign": {"agree": 2, "disagree": 0}, "on_each_pair's_order": {"agree": 1, "disagree": 0}, "mean_difference": 0.025, "mean_absolute_difference_as_percent_of_the_mean_size": 6.0, "mean_absolute_difference_in_changes_between_members_as_percent_of_their_mean_size": 3.1}}}]}